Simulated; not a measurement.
{"formula": "CoPtGe2", "space_group": "Pmc2_1", "property": "electric field gradients and quadrupole couplings", "method": {"name": "r²SCAN", "program": "dft", "known_error": "These runs use's own PAW data, which differ from the ground state's."}, "notes": ["The gradients are for atoms at rest. Vzz is the tensor's principal value of largest size. A coupling is the size of eQVzz/h, for the isotope's tabulated quadrupole moment Q (Stone, IAEA, INDC(NDS)-0833, 2021). A site's number counts its element's sites in the structure's order.", "Spin–orbit coupling is left out, which can move the gradients at and beside Pt. In our tests it moved some heavy elements' by next to nothing, and Bi's in Bi₂Se₃ by over half.", "We haven't compared a gradient at Pt with measurement, so the known error doesn't cover it.", "The remaining notes are on the crystal's structure and ground state.", "r²SCAN puts the magnetic metals Cr, Fe and Co too low in energy beside many of their compounds, so one that has been made can seem unstable, most of all where that element is among its competing phases."], "caution": "Some of these results are doubtful; see the notes after them.", "values": {"sites": {"Co": {"Vzz_1e21_V_per_m2": -1.85, "asymmetry": 0.41, "isotope": "59Co", "quadrupole_coupling_size_MHz": 18.8, "highest_NQR_line_MHz": 3.95}, "Pt": {"Vzz_1e21_V_per_m2": 13.7, "asymmetry": 0.36, "Vzz_axis": "along a"}, "Ge1": {"Vzz_1e21_V_per_m2": -6.69, "asymmetry": 0.63, "isotope": "73Ge", "quadrupole_coupling_size_MHz": 31.7, "highest_NQR_line_MHz": 5.11}, "Ge2": {"Vzz_1e21_V_per_m2": 13.7, "asymmetry": 0.18, "isotope": "73Ge", "quadrupole_coupling_size_MHz": 65.1, "highest_NQR_line_MHz": 10.8}}}, "structure": {"cell": {"a": 3.525, "b": 6.123, "c": 5.399}, "sites": [["Co", "2a", 0, 0.0432, 0], ["Pt", "2b", 0.5, 0.4375, -0.002], ["Ge", "2a", 0, 0.3095, 0.3177], ["Ge", "2b", 0.5, 0.1406, 0.6963]], "relaxed_in": "r²SCAN", "starting_structure": "a guess, made by putting other elements into a structure that a learned potential had relaxed, and scaling its cell"}, "ground_state": {"method": "r²SCAN", "program": "dft", "energy_above_hull_meV_per_atom": 8, "magnetic_order": "none"}, "notes_on_the_results": {"notes": ["By Löwdin's projections in the DFT code, Pt's d orbitals hold 8.94 electrons, and dxy + dx²−y² − (dxz + dyz)/2 − dz² is −0.05, with z along the axis of Vzz. These counts move charge from anions to cations, so they compare only between sites with like neighbours, and to about 0.03 electron. A positive imbalance makes Vzz more positive, but uneven p orbitals, which aren't counted, often outweigh it.", "The gradient at Pt is what is left of large parts that cancel.", "At Co, Ge1 and Ge2, a coarser mesh of k-points may change the gradient by up to a quarter, or by 0.04 × 10²¹ V/m² where it is small.", "The remaining notes are on the crystal's structure and ground state.", "The crystal lies 8 meV per atom above another structure of this formula, one built by analogy with a form of RhPtGe₂, in space group P2_1/m."]}, "run_times": {"this_property": ["r²SCAN single point with electric field gradients (8 atoms, 3,366 k-points): 4.3 min on 4 vCPUs (Intel Xeon).", "r²SCAN single point with electric field gradients on a coarser k-mesh as a check (8 atoms, 1,584 k-points): 56 s on 4 vCPUs (Intel Xeon).", "r²SCAN single point (8 atoms, 756 k-points): 46 s on 4 vCPUs (Intel Xeon).", "Together these used 24 vCPU-minutes."]}}